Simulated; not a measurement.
{"formula": "Ba3CeFe2O8", "space_group": "P-3m1", "property": "refractive index and optical absorption", "method": {"name": "r²SCAN+U by independent particles, moved to HSE06's gap, without excitons, local fields, phonons or spin–orbit coupling", "program": "dft", "known_error": "We have no test on magnets, and in our tests on 54 other crystals with direct gaps over 1.2 eV, it missed the refractive index measured below the gap by 3% on average."}, "notes": ["In a magnet one shift for all transitions is crude, and those within an ion's own shell, which colour many such crystals, are missing. r²SCAN+U misplaces the f levels of Ce, so the transitions from or to them are unreliable.", "The onsets share the error of HSE06's gap. In our tests on 44 magnetic insulators of 3d metals, HSE06 missed the measured gap, mostly an edge of absorption, by 0.7 eV on average, and was usually too wide.", "The remaining notes are on the crystal's structure and ground state.", "In our tests on oxides, the gap in r²SCAN with a U missed measured ones by 0.5 eV on average, and was about as often too wide as too narrow.", "r²SCAN+U can choose the wrong magnetic order, or give one to a crystal that really has none."], "caution": "Some of these results are doubtful; see the notes after them.", "values": {"refractive_index_at_long_wavelengths": 1.98, "electronic_permittivity": 3.93, "refractive_index_at_589_nm": 2.04, "refractive_index_at_589_nm_by_polarisation": {"across c": 1.99, "along c": 2.14}, "birefringence_at_long_wavelengths": 0.129, "birefringence_at_589_nm": 0.142, "abbe_number": 22, "onset_of_direct_absorption_at_1_per_μm_eV": 3.79, "onset_above_band_gap_eV": 0.31, "onset_of_direct_absorption_at_10_per_μm_eV": 4.25, "direct_absorption_at_589_nm_per_μm": 0, "efficiency_of_an_ideal_solar_cell_0.5_μm_thick_by_direct_absorption_percent": 0.5}, "structure": {"cell": {"a": 6.012, "c": 7.585}, "sites": [["Ba", "1a", 0, 0, 0], ["Ba", "2d", "1/3", "2/3", 0.34], ["Ce", "1b", 0, 0, 0.5], ["Fe", "2d", "1/3", "2/3", 0.7904], ["O", "2d", "1/3", "2/3", 0.0266], ["O", "6i", 0.1687, 0.8313, 0.6814]], "relaxed_in": "r²SCAN+U (U = 1 eV on Ce and 2.5 eV on Fe)", "starting_structure": "a calculated one from the Alexandria database"}, "ground_state": {"method": "r²SCAN+U", "program": "dft", "energy_above_hull_meV_per_atom": 67, "magnetic_order": "antiferromagnetic"}, "notes_on_the_results": {"notes": ["Every transition is moved up by 1.43 eV, which makes the least direct gap 3.49 eV, as in HSE06. That is also its band gap, to within 0.02 eV.", "The transition across r²SCAN+U's least direct gap is forbidden or nearly so: its Kane energy 2|p|²/m is under 0.01 eV. The first transition at that point whose mean Kane energy is 1 eV or more lies 2.76 eV higher.", "Direct absorption that is under 1 per μm, but can still matter in a thick piece, begins at the least direct gap of 3.49 eV.", "Some polarisation reaches 1 per μm at 3.69 eV, and at 3.81 eV all of them do, a spread of 0.12 eV. By axis, it is first reached at 3.78 eV across c and 3.81 eV along c. In between, the strongest absorption falls back to 0.83 per μm, at 3.77 eV.", "Up to 10 eV, the mean ε₂, smoothed by 0.1 eV, has peaks of 3.3 at 4.4 eV, 3.5 at 6.2 eV, 4.1 at 7.3 eV and 4.1 at 9.1 eV.", "The order of its spins splits polarisations that the given structure makes alike, so the spread of the onsets is unsure, and the birefringence may owe something to that order."]}, "run_times": {"this_property": ["HSE06 single point with band energies (28 atoms, 18 k-points, bands at 8 k-points, spin-polarised): 9.5 min on 16 vCPUs (AMD EPYC).", "r²SCAN+U single point with independent-particle optics, 2 runs (28 atoms, 72 k-points, spin-polarised): 70 s (1 k-point for the optics, 117 empty bands) and 66 min (170 empty bands, k·p interpolation between the k-points) on 16 vCPUs.", "Together these used 21 vCPU-hours."]}}